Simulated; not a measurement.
{"formula": "Mg4MnO5", "space_group": "C2/m", "property": "relaxed structure and formation energy", "method": {"name": "r²SCAN+U (U = 1.7 eV on Mn)", "program": "dft", "known_error": "On oxides and halides with a U in our tests, it missed measured formation enthalpies by 0.03 eV per atom and volumes by 1% on average. Its competing phases and elements may have used any of our builds. Put on one zero, their energies agreed within 0.13 meV per atom in nine of ten, but about one magnetic run in fifty ended in another state."}, "notes": ["A learned potential took the relaxation's first steps, and DFT finished it. No distortion of lower symmetry was looked for, except any that an order of spins or orbitals brings, so the crystal may be unstable against one.", "The hull is built from a list of measured and predicted phases of these elements, in the same method. Most of those were relaxed by a learned potential and then loosely by DFT, which in a few left the potential's cell as it was.", "The energies of the metals with a U, and of O₂, F₂ and Cl₂, each have a shift that is fitted to measured formation enthalpies.", "A label such as Mg1 counts that element's sites, in the structure's order.", "The formation energy is relative to hcp Mg, Mn's fitted energy and O₂'s fitted energy.", "Its gap is called direct or indirect in the zone of the magnetic cell, which is twice as large as the crystal's primitive cell and folds its bands.", "In our tests on oxides of divalent Mn or Ni, the gap in r²SCAN with a U was mostly too narrow, by up to 1.8 eV.", "r²SCAN+U can choose the wrong magnetic order, or give one to a crystal that really has none."], "values": {"formation_energy_eV_per_atom": -2.815, "energy_above_hull_meV_per_atom": 16, "band_gap_eV": 3.3, "gap_is_direct": false, "least_direct_gap_eV": 3.47, "density_g_per_cm3": 3.99, "volume_Å3_per_atom": 9.66, "magnetic_order": "antiferromagnetic", "kind_of_order_is_decided_in_this_method": true, "net_moment_μB_per_formula_unit": 0.0, "dimensions_of_bonding": 3, "is_polar": false, "nearest_neighbours_Å": {"Mg–O": 2.08, "Mn–O": 2.17}, "neighbours": {"Mg1": "6 O at 2.08 to 2.15 Å [MgO₆ octahedron]", "Mg2": "6 O (1 at 2.09, 2 at 2.12 and 3 at 2.13 Å) [MgO₆ octahedron]", "Mn": "6 O (2 at 2.17 and 4 at 2.19 Å) [MnO₆ octahedron, angles 87 to 93°]", "O1": "6 Mg at 2.12 Å", "O2": "5 Mg (1 at 2.09 and 4 at 2.13 Å) and 1 Mn at 2.17 Å", "O3": "4 Mg (2 at 2.08, 1 at 2.13 and 1 at 2.15 Å) and 2 Mn at 2.19 Å"}, "shortest_distances_of_other_pairs_Å": {"Mg–Mg": 2.99, "Mn–Mn": 3.0, "Mg–Mn": 3.01}, "lowest_mixture_of_other_formulas": [{"formula": "MgO", "space_group": "Fm-3m", "share_of_atoms": 0.8, "formation_energy_eV_per_atom": -3.047, "structure_is_from": "the Materials Project"}, {"formula": "MnO", "space_group": "Fm-3m", "share_of_atoms": 0.2, "formation_energy_eV_per_atom": -1.97, "structure_is_from": "the Materials Project"}], "energy_above_that_mixture_meV_per_atom": 16}, "structure": {"cell": {"a": 10.002, "b": 3.003, "c": 7.392, "beta": 119.58}, "sites": [["Mg", "4i", 0.2003, 0, 0.7976], ["Mg", "4i", 0.401, 0, 0.5989], ["Mn", "2a", 0, 0, 0], ["O", "2c", 0, 0, 0.5], ["O", "4i", 0.2032, 0, 0.3067], ["O", "4i", 0.395, 0, 0.1066]], "relaxed_in": "r²SCAN+U (U = 1.7 eV on Mn)", "before_relaxation": {"source": "a calculated one from the Alexandria database", "space_group": "C2/m", "cell": {"a": 10.114, "b": 3.047, "c": 7.473, "beta": 119.59}, "sites": [["Mg", "4i", 0.2003, 0, 0.7977], ["Mg", "4i", 0.401, 0, 0.599], ["Mn", "2a", 0, 0, 0], ["O", "2c", 0, 0, 0.5], ["O", "4i", 0.2032, 0, 0.3066], ["O", "4i", 0.3951, 0, 0.1063]]}}, "notes_on_the_results": {"notes": ["Through its 6 O, Mg1 shares edges with 9 Mg and 3 Mn, and corners with 4 Mg (Mg–O–Mg 175 to 180°) and 2 Mn. Through its 6 O, Mg2 shares edges with 10 Mg and 2 Mn, and corners with 5 Mg (Mg–O–Mg 175 to 180°) and 1 Mn. Through its 6 O, Mn shares edges with 10 Mg and 2 Mn, and corners with 6 Mg.", "Learned potentials relaxed some other structures of this formula and put them higher, and DFT didn't calculate them. The nearest is in space group Cm, and is estimated to lie about 90 meV per atom higher.", "The relaxed crystal is itself among the listed phases, one from Alexandria.", "Occupations of the d shells' natural orbitals, out of 1 for each spin, with U = 1.7 eV on Mn: Mn, majority 1.00 × 4, 0.99 and minority 0.10 × 2, 0.04 × 3."]}, "run_times": {"relaxation_and_ground_state": ["The learned potential PET-OMat, first guess at the structure, which DFT may not use (10 atoms): 8 s on 4 vCPUs (AMD EPYC).", "r²SCAN+U single point, 11 runs (spin-polarised): from 9 s (10 atoms, 144 k-points, light settings) to 17 s (20 atoms, 60 k-points, light settings) on 4 vCPUs (AMD EPYC), summing to 2.1 min.", "r²SCAN+U single point, 6 runs (spin-polarised): from 8 s (10 atoms, 400 k-points) to 17 s (20 atoms, 210 k-points) on 16 vCPUs (AMD EPYC), summing to 71 s.", "r²SCAN+U relaxation, 2 runs (spin-polarised, 5 steps): 8 s (10 atoms, 108 k-points) and 22 s (20 atoms, 210 k-points) on 16 vCPUs (AMD EPYC).", "r²SCAN+U single point with band energies, 2 runs (20 atoms, 210 k-points, spin-polarised): 17 s (bands at 22 k-points) and 26 s (bands at 149 k-points) on 16 vCPUs (AMD EPYC).", "Together these used 47 vCPU-minutes."]}}